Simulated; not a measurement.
{"formula": "Co3Sn5Sb", "space_group": "P2/m", "property": "Mössbauer parameters", "of": {"nucleus": "119Sn"}, "method": {"name": "r²SCAN", "program": "dft", "known_error": "In our tests its isomer shifts missed 27 measured ones by 0.12 mm/s on average, and its splittings were typically a quarter off, and too large for tin(II)."}, "notes": ["The parameters are for atoms at rest. Velocities are for the γ ray of 23.87 keV. The splitting has the sign of eQVzz, for the excited level's tabulated quadrupole moment Q of −132 mb (Stone, IAEA, INDC(NDS)-0833, 2021). A site's number counts its element's sites in the structure's order.", "The hyperfine field rests on the calculated magnetic order, leaves out its orbital and dipolar parts, and isn't given as a value. At Sb in Pd₂MnSb it was 15% too large (Phys. Rev. C 13, OSTI 7362589).", "The isomer shift is against CaSnO₃ or SnO₂, from the density at the nucleus by a straight line that is fitted to the measured shifts of 27 sites. How well it ranks similar crystals hasn't been tested.", "Spin–orbit coupling is left out, which can move the gradients at and beside Sn and Sb. In our tests it moved some heavy elements' by next to nothing, and Bi's in Bi₂Se₃ by over half.", "The gradients are those of the magnetic state, whose order, uneven filling of the orbitals or slight distortion can give a site a gradient or an asymmetry that the structure's symmetry forbids.", "Where the asymmetry is near 1, the signs and Vzz's axis say little.", "The remaining notes are on the crystal's structure and ground state.", "r²SCAN puts the magnetic metals Cr, Fe and Co too low in energy beside many of their compounds, so one that has been made can seem unstable, most of all where that element is among its competing phases. r²SCAN puts grey tin, the reference for Sn, about 0.1 eV per atom too far below white tin, the metal (against the real difference in Mehl et al., arXiv:2010.07168). So a metal's formation energy can be about 0.1 eV too high for each Sn atom, as our fit to measured intermetallics also finds, with a wide scatter. That changes its energy above the hull only where elemental Sn is a competing phase."], "caution": "The crystal's structure or ground state is in some doubt; see the notes after the results.", "values": {"sites": {"Sn1": {"isomer_shift_mm_per_s": 2.25, "quadrupole_splitting_mm_per_s": -3.07, "Vzz_1e21_V_per_m2": 33.7, "asymmetry": 0.8, "Vzz_axis": "at 87° to its shortest bond (to Co)", "contact_hyperfine_field_T": null}, "Sn2": {"isomer_shift_mm_per_s": 2.28, "quadrupole_splitting_mm_per_s": -3.19, "Vzz_1e21_V_per_m2": 34.5, "asymmetry": 0.85, "Vzz_axis": "at 88° to its shortest bond (to Co)", "contact_hyperfine_field_T": null}, "Sn3": {"isomer_shift_mm_per_s": 2.27, "quadrupole_splitting_mm_per_s": -3.19, "Vzz_1e21_V_per_m2": 33.6, "asymmetry": 0.97, "Vzz_axis": "at 89° to its shortest bond (to Co)", "contact_hyperfine_field_T": null}, "Sn4": {"isomer_shift_mm_per_s": 2.22, "quadrupole_splitting_mm_per_s": -3.03, "Vzz_1e21_V_per_m2": 32.7, "asymmetry": 0.88, "Vzz_axis": "at 90° to its shortest bond (to Co)", "contact_hyperfine_field_T": null}, "Sn5": {"isomer_shift_mm_per_s": 2.26, "quadrupole_splitting_mm_per_s": 3.05, "Vzz_1e21_V_per_m2": 32.1, "asymmetry": 0.97, "contact_hyperfine_field_T": null}}, "mean_isomer_shift_mm_per_s": 2.25}, "structure": {"cell": {"a": 6.027, "b": 3.526, "c": 18.118, "beta": 90.54}, "sites": [["Co", "1a", 0, 0, 0], ["Co", "1h", 0.5, 0.5, 0.5], ["Co", "2m", 0.0085, 0, 0.67], ["Co", "2n", 0.4941, 0.5, 0.8315], ["Sn", "2m", 0.2874, 0, 0.5684], ["Sn", "2m", 0.2896, 0, 0.2358], ["Sn", "2m", 0.2931, 0, 0.9051], ["Sn", "2n", 0.2098, 0.5, 0.0712], ["Sn", "2n", 0.2106, 0.5, 0.402], ["Sb", "2n", 0.2088, 0.5, 0.7363]], "relaxed_in": "r²SCAN", "starting_structure": "a calculated one from the Alexandria database"}, "ground_state": {"method": "r²SCAN", "program": "dft", "energy_above_hull_meV_per_atom": 101, "magnetic_order": "antiferromagnetic", "kind_of_order_is_decided_in_this_method": false}, "notes_on_the_results": {"notes": ["At Sn1 the calculation gives a contact hyperfine field of zero.", "At Sn2 the calculation gives a contact hyperfine field of zero.", "At Sn3 the calculation gives a contact hyperfine field of zero.", "At Sn4 the calculation gives a contact hyperfine field of size 0.7 T.", "At Sn5 the asymmetry is so near 1 that the quadrupole splitting and Vzz have no sign.", "At Sn5 the calculation gives a contact hyperfine field of size 2.0 T.", "By Löwdin's projections, Sn1's valence shell holds 1.58 s and 2.52 p electrons, of which the p orbital along the axis of Vzz holds 0.65 electrons, and the two across it 0.93 each on average; Sn2's valence shell holds 1.59 s and 2.51 p electrons, of which the p orbital along the axis of Vzz holds 0.64 electrons, and the two across it 0.93 each on average; Sn3's valence shell holds 1.58 s and 2.52 p electrons, of which the p orbital along the axis of Vzz holds 0.65 electrons, and the two across it 0.93 each on average. These counts move charge from anions to cations, so they compare only between sites with like neighbours, and to about 0.03 electron. In our tests such counts followed large changes of a gradient, but not always those of about 10%. In a few test crystals an s electron was worth about +3.6 mm/s of shift, and a p electron −0.4.", "The remaining notes are on the crystal's structure and ground state.", "The magnetic order is undecided, since the lowest states are too close to rank with confidence. DFT often gives a metal weak moments that the real one lacks, so this one's may not be real."]}, "run_times": {"this_property": ["r²SCAN single point with electric field gradients, 2 runs (36 atoms, spin-polarised): 7.0 min (72 k-points) and 14 min (120 k-points) on 16 vCPUs (Intel Xeon).", "r²SCAN single point (36 atoms, 120 k-points, spin-polarised): 16 min on 16 vCPUs (Intel Xeon).", "Together these used 9.6 vCPU-hours."]}}